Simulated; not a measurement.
{"formula": "Tl3CeBi2Se6", "space_group": "C2/m", "property": "effective masses", "method": {"name": "r²SCAN+rVV10 without spin–orbit coupling or phonons, as the bare bands' conductivity masses, averaged over each edge's carriers at 300 K", "program": "The DFT code and BoltzTraP2 26.3.1", "known_error": "We have no test on magnets or on bands as narrow as its holes', whose masses depend strongly on the functional, and whose real carriers often hop as small polarons."}, "notes": ["A carrier's mass is the harmonic mean over directions.", "The distance to the next band is the least at one k-point, among the states within 0.1 eV of the edge.", "A density-of-states mass is that of one band with both spins which would hold as many carriers.", "The moments are held in their order, which a real crystal may have lost at 300 K. Another order, even of nearly the same energy, can halve or double a heavy mass.", "Values are capped at 50 mₑ. A heavier mass is only rough, and the interpolation's noise can make it far too light.", "Coordinates of k are in the reciprocal axes of the conventional cell.", "The remaining notes are on the crystal's structure and ground state.", "r²SCAN leaves the 4f electron of trivalent Ce at the Fermi level, which can make an insulator a metal. A partly filled 4f shell has several states in r²SCAN, and a calculation can end in one that is up to 0.1 eV per atom above the lowest.", "Beside the open 4f shell of trivalent Ce, Eu or Yb, the gap in r²SCAN+rVV10 usually opens at the 4f levels, and was 4 to 8 times too narrow in our tests on five oxides.", "With spin–orbit coupling a gap in r²SCAN+rVV10 is usually too narrow, so it needn't be nearer the real one than the gap without.", "r²SCAN+rVV10 can choose the wrong magnetic order, or give one to a crystal that really has none."], "caution": "Some of these results are doubtful; see the notes after them.", "values": {"electron_mass_mₑ": 0.25, "electron_masses_by_direction_mₑ": {"at 12° from [10−1]": 0.15, "along b": 0.33, "at 16° from [101]": 0.43}, "electron_density_of_states_mass_mₑ": 0.24, "effective_density_of_conduction_states_at_300_K_per_cm3": 2.9e+18, "conduction_bottom_at": "zone-boundary point k = (0, 1, 0)", "distance_to_the_next_conduction_band_of_its_spin_eV": 0.59, "distance_to_the_conduction_bottom_of_the_other_spin_eV": 0.01, "hole_mass_mₑ": "over 50", "hole_masses_by_direction_mₑ": {"at 9° from [101]": "over 50", "along b": "over 50", "at 14° from [10−1]": "over 50"}, "hole_density_of_states_mass_mₑ": 21, "effective_density_of_valence_states_at_300_K_per_cm3": 2.3e+21, "valence_top_at": "zone-boundary point k = (0, 1, 0.5)", "distance_to_the_next_valence_band_of_its_spin_eV": 0.76, "distance_to_the_valence_top_of_the_other_spin_eV": 0.72}, "structure": {"cell": {"a": 7.411, "b": 12.83, "c": 7.966, "beta": 108.08}, "sites": [["Tl", "2a", 0, 0, 0], ["Tl", "4g", 0, 0.3346, 0], ["Ce", "2d", 0, 0.5, 0.5], ["Bi", "4h", 0, 0.1664, 0.5], ["Se", "4i", 0.2351, 0, 0.7146], ["Se", "8j", 0.2408, 0.3319, 0.7175]], "relaxed_in": "r²SCAN+rVV10", "starting_structure": "a calculated one from the Alexandria database"}, "ground_state": {"method": "r²SCAN+rVV10", "program": "dft", "energy_above_hull_meV_per_atom": 2, "magnetic_order": "ferromagnetic", "kind_of_order_is_decided_in_this_method": false}, "notes_on_the_results": {"notes": ["Spin–orbit coupling, which is left out, takes much of r²SCAN+rVV10's gap, so the real masses may be far from these, and even several times lighter.", "Holes, whose edge lies at the zone-boundary point k = (0, 1, 0.5): 720 mₑ at 9° from [101], 1400 along b and 1500 at 14° from [10−1], with a harmonic mean of 1100. Their density-of-states mass, that of one band with both spins which would hold as many carriers as all their valleys do, is 20.5 mₑ. At the edge's own wavevector, the next band of its spin lies 1.35 eV lower. Among the states within 0.1 eV of the edge, that vertical distance falls to about 0.76 eV. The other spin's edge lies about 0.72 eV lower.", "HSE06 puts the valence top at zone-boundary point k = (0, 0, 0.5), so the holes' masses may differ from these.", "The gap of these bands, 0.32 eV, is well under HSE06's, 1.28, so a light band's mass is probably too light.", "The conduction band may be cerium's 4f, which r²SCAN misplaces.", "The remaining notes are on the crystal's structure and ground state.", "The magnetic order is undecided, since the lowest states are too close to rank with confidence. The spins lie 7.4 Å or more apart and hardly couple, so they would be paramagnetic at all but the lowest temperatures."]}, "run_times": {"this_property": ["r²SCAN+rVV10 single point with band energies, 6 runs (12 atoms, 108 k-points, spin-polarised): from 1.8 min (bands at 216 k-points) to 3.6 min (bands at 320 k-points) on 16 vCPUs, summing to 17 min.", "BoltzTraP2, band interpolation and Boltzmann transport (12 atoms, 3 bands, 694 irreducible k-points): 26 s on 4 vCPUs (Intel Xeon).", "Together these used 4.6 vCPU-hours."]}}